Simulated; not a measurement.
{"formula": "CuS", "space_group": "P6_3/mmc", "property": "relaxed structure and ground state", "method": {"name": "BLYP", "program": "dft", "in_general": "The crystal is relaxed with density functional theory in a plane-wave PAW code, using BLYP, a GGA functional, with spin. DFT starts from a learned potential's guess (PET-MAD or PET-OMat) where that lies near the starting structure, and from the starting structure too where the guess goes far. A few collinear magnetic orders are tried wherever a moment survives, and the relaxation keeps the starting symmetry unless such an order lowers it. All this is at 0 K, for perfectly ordered crystals, without zero-point energy, spin–orbit coupling, a Hubbard U or long-range dispersion forces."}, "structure": {"cell": {"a": 3.886, "c": 16.974}, "sites": [["Cu", "2c", "1/3", "2/3", 0.25], ["Cu", "4f", "1/3", "2/3", 0.6061], ["S", "2d", "1/3", "2/3", 0.75], ["S", "4e", 0, 0, 0.0636]], "relaxed_in": "BLYP", "starting_structure": "a measured one from the Crystallography Open Database", "before_relaxation": {"space_group": "P6_3/mmc", "cell": {"a": 3.796, "c": 16.382}, "sites": [["Cu", "2c", "1/3", "2/3", 0.25], ["Cu", "4f", "1/3", "2/3", 0.6072], ["S", "2d", "1/3", "2/3", 0.75], ["S", "4e", 0, 0, 0.0637]]}}, "values": {"volume_Å3_per_atom": 18.5, "density_g_per_cm3": 4.29, "formation_energy_eV_per_atom": -0.238, "band_gap_eV": 0.0, "magnetic_order": "none"}, "measured": ["Measured at an unlisted temperature: a = 3.796 Å and c = 16.382 Å (Ohmasa et al., Mineralogical Journal, 1977; COD 9009723). The relaxed volume is 8.6% larger. In the measured cell, the relaxed fractional coordinates put every atom within 0.02 Å of its measured place."], "notes_on_the_results": {"notes": ["Relaxed CuS: space group P6_3/mmc, 12 atoms in the primitive cell, 18.50 Å³ per atom, 4.29 g/cm³", "Neighbours: Cu1 has 3 S at 2.24 Å [CuS₃ trigonal plane]. Cu2 has 4 S (3 at 2.36 and 1 at 2.44 Å) [CuS₄ tetrahedron]. S1 has 5 Cu (3 at 2.24 and 2 at 2.44 Å). S2 has 1 S at 2.16 Å and 3 Cu at 2.36 Å. The shortest Cu–Cu distance is 3.32 Å.", "Formation energy: −0.238 eV per atom, from fcc Cu (space group Fm-3m) and orthorhombic S₈ (space group Fddd).", "Magnetism: no moments. No lower state came from starting with parallel spins.", "Band gap (BLYP): none, so it is a metal. The density of states at the Fermi level, averaged over about 0.1 eV, is 0.33 per eV per atom."]}, "run_times": {"this_calculation": ["BLYP single point, 5 runs (12 atoms): from 4 s (243 k-points, light settings) to 17 s (243 k-points, spin-polarised, light settings) on 4 vCPUs, summing to 55 s.", "BLYP relaxation (12 atoms, 300 k-points, 6 steps): 47 s on 4 vCPUs (AMD EPYC).", "BLYP single point with band energies (12 atoms, 300 k-points, bands at 114 k-points): 16 s on 4 vCPUs (AMD EPYC).", "Together these used 7.9 vCPU-minutes."]}}